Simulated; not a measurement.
{"material": "amorphous SiO₂/largely crystalline HfO₂ with an oxide layer of 50% Ac and 50% P", "family": "dipole layers between amorphous silica and largely crystalline hafnia", "design": {"dopant": "P", "codopant": "Ac", "share": 50}, "added_cations_1e14_per_cm2": {"Ac": 3.63, "P": 3.63}, "method": "Learned potentials made this structure. NEP89 quenched the two films, and PET-MAD relaxed them, and then, with every mass set to 25 u, melted the middle of the stack at 5000 K, held it at 3200 K for 4.5 ps, cooled it to 1400 K in 9 ps and then to 100 K, and relaxed it. r²SCAN at 500 eV (PAW, Γ point, dipole correction) then relaxed it for up to 12 steps, towards 0.12 eV/Å. Atoms tagged 0 stayed where the potentials put them, and those tagged 2 moved as one body. The undoped stacks' and crystalline oxides' values were calculated beforehand in the DFT code, with the same PAW files. A threshold shift is the vacuum step of a blank, which is the same stack with a layer of HfO₂, less this stack's. In trials with P alone, no chain of bonds joined the silica to the hafnia in 3 of 16 cells. The shift of such a cell is that of two separate faces with the oxide between them, and not of a bonded gate stack.", "check_against_measurements": "This method missed its check: for six elements, differences between mean shifts were 0.32 V off, where 0.25 was allowed and predicting no change gives 0.44. That supports a large change's direction, and not its size. The other quantities are unchecked. No measured shift was compared for Ac. No measured shift was compared for P.", "limits": "There is no silicon channel, gate metal or fixed charge, and the layer was put at the interface by hand. The potentials have no explicit long-range electrostatics. PET-MAD's energies favour large dipoles more than r²SCAN's do, so it probably exaggerates differences between layers. The slab's free faces can set its gap. The melt's height is fixed by an assumed volume for each oxide, which the added thickness mostly repeats.", "note": "This is one small glass. Its step scatters from glass to glass by 0.6 to 1.2 V, depending on the layer, so only the mean of many is a prediction. A state's shares are as the DFT code divides it among the atoms, and another division would give other shares.", "zero_of_the_shifts": "The blank only adds HfO₂ to HfO₂, which should shift nothing, yet its vacuum step lies 0.26 ± 0.05 V from that of the stack with no layer, for an unknown cause. So the zero of these shifts is unsure by about that much, and those from the blank were mostly more negative than the measured ones.", "threshold_shift_of_all_cells_V": {"mean": -0.328, "standard_error": 0.091, "cells": 127, "mean_from_the_stack_with_no_layer": -0.067}, "r2SCAN": {"vacuum_step_hafnia_less_silica_eV": 0.269, "slab_gap_eV": 3.881, "highest_filled_state_shares": {"O": 0.95, "Si": 0.0, "Hf": 0.05, "P": 0.0, "Ac": 0.0}, "lowest_empty_state_shares": {"O": 0.72, "Si": 0.24, "Hf": 0.0, "P": 0.01, "Ac": 0.03}, "threshold_shift_V": -1.665, "largest_force_left_eV_per_angstrom": 0.94, "dopants": {"Ac": {"effective_coordination_number": 5.55, "oxygen_bond_angstrom": 2.54, "share_of_its_oxygens_on_Si": 0.23, "share_of_its_oxygens_on_Hf": 0.45}, "P": {"effective_coordination_number": 3.87, "oxygen_bond_angstrom": 1.544, "share_of_its_oxygens_on_Si": 0.27, "share_of_its_oxygens_on_Hf": 0.13}}, "Si_O_Si_bridges": 45, "oxygens_on_one_Si": 6, "O_O_bonds": 0}, "structure_from_the_learned_potentials": {"cell_angstrom": [10.5, 10.5, 30.0], "elements": "O O Si O Si O O O O O Si Si O O O O O O O Si O O Si O O O O O Si O O O O Si O Si O Si O O Si O O O Si O O O Si O Si Si Si Si Si O O O O O O O O O Si Si Si Si O Si O Si O O O Hf O O O O O O O Hf Hf O O O O O Hf Hf O O O O O O Hf Hf O O Hf O Hf O O Hf Hf O Hf Hf O O Hf O Hf O O Hf O O O O O O Hf O Hf O O Hf O O O Hf O Hf Hf O O Hf Hf O P O O O O O O P Ac O P O Ac O O O Ac O O O P O Ac O", "tags": "111011001000011111000100110010101011101010011011010000000011000001111111212212121112222111212211112111111221122112221222212122221122111211222112111111111111111111111111", "positions_angstrom": [[3.084, 3.495, 11.59], [10.308, 4.602, 9.51], [1.214, 0.715, 9.162], [2.556, 7.418, 8.62], [2.815, 1.874, 11.45], [10.256, 1.457, 9.189], [2.048, 0.667, 7.793], [3.734, 3.728, 5.859], [1.28, 9.664, 9.724], [0.396, 8.59, 7.575], [4.088, 7.032, 8.27], [5.14, 9.681, 6.741], [4.251, 5.845, 7.182], [4.125, 0.872, 11.409], [4.63, 5.948, 13.775], [8.867, 5.744, 11.338], [0.29, 7.22, 9.918], [1.098, 5.421, 11.653], [7.866, 5.01, 7.47], [4.957, 4.532, 6.544], [5.914, 10.472, 7.942], [8.394, 10.379, 8.685], [1.022, 4.642, 8.433], [4.654, 8.32, 7.48], [8.025, 1.129, 10.819], [6.728, 9.32, 10.337], [7.579, 8.41, 7.771], [7.849, 2.363, 8.21], [2.462, 0.755, 14.068], [9.134, 9.117, 5.699], [1.389, 0.213, 15.049], [1.551, 3.405, 7.521], [7.092, 4.378, 9.89], [1.189, 8.236, 8.924], [3.628, 10.092, 13.62], [10.318, 5.819, 10.621], [1.06, 7.608, 17.41], [7.139, 3.821, 8.29], [3.561, 6.116, 11.435], [9.204, 5.132, 5.327], [2.544, 4.906, 10.995], [6.347, 9.361, 5.665], [3.873, 10.435, 6.068], [2.342, 4.902, 9.396], [4.903, 7.062, 11.141], [7.524, 7.031, 5.584], [6.72, 4.436, 12.597], [2.067, 1.73, 10.064], [2.306, 0.413, 6.209], [4.429, 8.515, 11.786], [7.704, 5.474, 5.922], [7.001, 9.549, 8.765], [0.225, 5.644, 5.715], [2.143, 3.384, 5.979], [7.676, 8.526, 6.146], [5.615, 3.677, 7.761], [6.231, 4.824, 5.515], [2.024, 1.841, 5.476], [5.004, 6.947, 9.55], [1.876, 1.31, 12.638], [0.423, 7.21, 5.259], [0.58, 5.734, 7.309], [1.295, 9.807, 5.544], [1.266, 4.502, 5.15], [0.193, 8.676, 5.984], [5.849, 4.938, 13.937], [7.287, 5.232, 11.279], [8.641, 1.329, 9.252], [6.399, 6.608, 11.491], [7.439, 10.248, 11.51], [6.203, 10.389, 12.577], [4.619, 10.104, 12.31], [9.249, 6.948, 23.015], [2.323, 7.644, 19.598], [7.499, 9.701, 24.788], [5.752, 8.412, 24.409], [4.052, 0.333, 21.211], [2.254, 4.428, 22.825], [5.411, 0.082, 19.014], [4.003, 2.018, 24.847], [2.83, 8.334, 15.756], [5.157, 1.337, 15.948], [1.652, 5.168, 18.93], [9.256, 3.17, 24.413], [0.501, 0.584, 23.314], [5.757, 4.42, 22.828], [0.505, 2.018, 24.842], [7.701, 0.551, 17.467], [9.274, 2.695, 19.152], [7.526, 3.053, 20.903], [9.25, 8.413, 24.407], [9.276, 9.388, 20.705], [3.997, 9.702, 24.783], [7.501, 7.261, 24.835], [5.778, 2.585, 19.163], [2.298, 0.153, 19.259], [3.899, 5.562, 21.03], [5.902, 8.05, 18.985], [7.501, 5.829, 23.309], [7.601, 1.548, 19.266], [7.497, 0.332, 20.95], [0.504, 5.583, 21.166], [5.811, 9.446, 20.676], [2.346, 2.718, 19.102], [2.27, 9.307, 20.769], [3.998, 7.263, 24.835], [4.001, 4.458, 24.78], [2.206, 4.192, 20.675], [0.57, 1.513, 19.515], [0.497, 9.704, 24.779], [4.0, 5.831, 23.309], [7.559, 6.777, 19.548], [7.537, 5.577, 21.184], [7.505, 2.016, 24.85], [4.002, 0.584, 23.321], [0.503, 4.459, 24.776], [4.214, 6.873, 19.486], [5.755, 9.671, 22.83], [2.252, 6.951, 23.011], [5.756, 3.166, 24.415], [2.254, 1.698, 23.026], [9.564, 0.132, 19.17], [5.751, 6.945, 23.018], [0.428, 8.271, 20.942], [2.249, 9.674, 22.825], [9.254, 4.423, 22.825], [2.254, 3.17, 24.411], [5.754, 1.695, 23.033], [3.999, 1.538, 19.599], [4.002, 3.05, 20.962], [9.252, 1.699, 23.029], [7.503, 0.582, 23.322], [0.555, 1.63, 17.412], [4.185, 8.316, 20.95], [0.536, 3.026, 20.93], [2.25, 8.415, 24.404], [0.537, 0.28, 21.216], [5.796, 4.082, 20.681], [0.5, 5.833, 23.303], [7.506, 4.457, 24.783], [9.245, 9.674, 22.828], [9.254, 4.127, 20.696], [0.426, 6.819, 19.455], [0.502, 7.263, 24.831], [4.45, 2.582, 15.495], [8.911, 9.717, 14.722], [1.987, 6.008, 15.714], [5.388, 3.489, 14.628], [7.316, 7.642, 16.285], [0.035, 8.215, 13.412], [3.295, 2.124, 14.505], [8.009, 6.687, 15.323], [1.427, 3.784, 17.023], [9.336, 6.177, 15.721], [9.129, 8.724, 13.608], [9.202, 8.015, 19.045], [2.447, 7.266, 13.658], [7.008, 5.545, 14.94], [3.564, 6.757, 17.516], [8.61, 9.37, 12.249], [10.242, 10.041, 16.78], [3.765, 3.379, 16.574], [5.853, 5.513, 19.236], [7.51, 8.258, 20.957], [2.357, 7.192, 16.678], [8.129, 7.504, 13.879], [6.022, 9.7, 16.838], [9.206, 5.5, 19.185]]}, "structure_after_r2SCAN": {"cell_angstrom": [10.5, 10.5, 30.0], "elements": "O O Si O Si O O O O O Si Si O O O O O O O Si O O Si O O O O O Si O O O O Si O Si O Si O O Si O O O Si O O O Si O Si Si Si Si Si O O O O O O O O O Si Si Si Si O Si O Si O O O Hf O O O O O O O Hf Hf O O O O O Hf Hf O O O O O O Hf Hf O O Hf O Hf O O Hf Hf O Hf Hf O O Hf O Hf O O Hf O O O O O O Hf O Hf O O Hf O O O Hf O Hf Hf O O Hf Hf O P O O O O O O P Ac O P O Ac O O O Ac O O O P O Ac O", "tags": "111011001000011111000100110010101011101010011011010000000011000001111111212212121112222111212211112111111221122112221222212122221122111211222112111111111111111111111111", "positions_angstrom": [[3.223, 3.557, 11.477], [10.302, 4.582, 9.479], [1.235, 0.719, 9.173], [2.556, 7.418, 8.62], [2.954, 1.942, 11.383], [10.287, 1.456, 9.127], [2.048, 0.667, 7.793], [3.734, 3.728, 5.859], [1.284, 9.667, 9.724], [0.396, 8.59, 7.575], [4.088, 7.032, 8.27], [5.14, 9.681, 6.741], [4.251, 5.845, 7.182], [4.258, 0.936, 11.251], [5.014, 6.433, 13.257], [8.951, 5.792, 11.294], [0.309, 7.216, 9.892], [1.092, 5.354, 11.623], [7.866, 5.01, 7.47], [4.957, 4.532, 6.544], [5.914, 10.472, 7.942], [8.386, 10.4, 8.615], [1.022, 4.642, 8.433], [4.654, 8.32, 7.48], [8.132, 1.173, 10.774], [6.832, 9.364, 10.344], [7.579, 8.41, 7.771], [7.849, 2.363, 8.21], [2.738, 0.851, 14.048], [9.134, 9.117, 5.699], [1.701, 0.012, 14.873], [1.551, 3.405, 7.521], [7.155, 4.362, 9.861], [1.189, 8.236, 8.924], [3.886, 10.237, 13.509], [10.378, 5.802, 10.595], [1.917, 8.015, 17.317], [7.139, 3.821, 8.29], [3.472, 6.223, 11.439], [9.204, 5.132, 5.327], [2.562, 4.962, 10.986], [6.347, 9.361, 5.665], [3.873, 10.435, 6.068], [2.339, 4.924, 9.376], [4.956, 7.018, 11.271], [7.524, 7.031, 5.584], [6.912, 4.579, 12.541], [2.072, 1.729, 10.084], [2.306, 0.413, 6.209], [4.552, 8.614, 11.693], [7.704, 5.474, 5.922], [7.001, 9.549, 8.765], [0.225, 5.644, 5.715], [2.143, 3.384, 5.979], [7.676, 8.526, 6.146], [5.615, 3.677, 7.761], [6.231, 4.824, 5.515], [2.024, 1.841, 5.476], [4.906, 6.922, 9.612], [2.109, 1.452, 12.66], [0.423, 7.21, 5.259], [0.58, 5.734, 7.309], [1.295, 9.807, 5.544], [1.266, 4.502, 5.15], [0.193, 8.676, 5.984], [6.028, 5.25, 13.774], [7.398, 5.308, 11.181], [8.679, 1.333, 9.205], [6.566, 6.696, 11.252], [7.582, 10.301, 11.494], [6.347, 10.506, 12.527], [4.798, 10.194, 12.166], [10.14, 7.49, 22.912], [3.222, 8.198, 19.484], [8.39, 10.242, 24.685], [6.643, 8.953, 24.306], [4.954, 0.887, 21.099], [3.145, 4.97, 22.722], [6.043, 0.505, 18.813], [4.894, 2.56, 24.744], [3.746, 8.629, 15.672], [5.69, 1.736, 15.705], [2.458, 5.67, 18.864], [10.147, 3.711, 24.31], [1.392, 1.126, 23.211], [6.648, 4.961, 22.725], [1.396, 2.56, 24.739], [8.48, 1.0, 17.421], [10.251, 3.349, 18.932], [8.486, 3.593, 20.756], [10.141, 8.954, 24.304], [10.114, 9.909, 20.648], [4.888, 10.244, 24.68], [8.392, 7.802, 24.732], [6.683, 3.042, 19.095], [3.141, 0.666, 19.197], [4.772, 6.088, 20.931], [6.762, 8.562, 18.881], [8.392, 6.37, 23.205], [8.585, 2.124, 19.158], [8.304, 0.879, 20.842], [1.371, 6.128, 21.076], [6.646, 10.015, 20.53], [3.131, 3.227, 19.05], [3.164, 9.826, 20.686], [4.889, 7.804, 24.731], [4.892, 4.999, 24.677], [3.073, 4.7, 20.579], [1.483, 2.0, 19.469], [1.388, 10.245, 24.676], [4.891, 6.373, 23.205], [8.425, 7.314, 19.413], [8.458, 6.122, 21.065], [8.396, 2.558, 24.746], [4.893, 1.126, 23.218], [1.394, 5.0, 24.673], [5.098, 7.384, 19.407], [6.646, 10.212, 22.727], [3.143, 7.492, 22.908], [6.647, 3.708, 24.312], [3.145, 2.24, 22.923], [10.32, 0.767, 19.206], [6.642, 7.486, 22.915], [1.296, 8.814, 20.83], [3.14, 10.216, 22.722], [10.145, 4.965, 22.722], [3.145, 3.712, 24.308], [6.645, 2.237, 22.93], [4.838, 2.068, 19.45], [4.885, 3.588, 20.821], [10.143, 2.24, 22.926], [8.394, 1.123, 23.218], [1.36, 1.924, 17.351], [5.07, 8.834, 20.879], [1.389, 3.544, 20.882], [3.141, 8.956, 24.301], [1.426, 0.79, 21.135], [6.698, 4.568, 20.576], [1.391, 6.375, 23.2], [8.397, 4.998, 24.68], [10.136, 10.215, 22.725], [10.183, 4.714, 20.583], [1.323, 7.372, 19.359], [1.393, 7.804, 24.727], [4.716, 2.847, 15.426], [9.084, 9.888, 14.778], [2.724, 6.371, 15.668], [5.278, 3.901, 14.388], [7.855, 7.724, 16.402], [0.204, 8.409, 13.41], [3.476, 2.198, 14.643], [8.282, 6.755, 15.31], [1.764, 4.262, 17.051], [9.559, 6.027, 15.496], [9.302, 8.897, 13.657], [10.092, 8.629, 18.886], [2.654, 7.815, 13.661], [7.075, 5.799, 14.933], [4.406, 7.072, 17.465], [8.756, 9.5, 12.273], [10.78, 10.38, 16.875], [4.134, 3.581, 16.587], [6.75, 6.014, 19.161], [8.375, 8.794, 20.824], [3.223, 7.528, 16.612], [8.334, 7.662, 13.91], [6.736, 10.136, 16.674], [10.109, 6.091, 19.048]]}, "run_times": ["melt and quench of 2 cells with the learned potential PET-MAD, 64 runs (168 atoms): 2,144 to 7,727 s each on 4 vCPUs (AMD EPYC, Intel Xeon).", "r²SCAN relaxation, 127 runs (168 atoms): 392 to 2,006 s each on 16 vCPUs (AMD EPYC, Intel Xeon).", "HSE06 single point, 4 runs (168 atoms): 931 to 1,715 s each on 16 vCPUs (AMD EPYC, Intel Xeon)."]}